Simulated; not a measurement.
{"formula": "Al5P3Se3", "space_group": "Pmm2", "property": "Bader charges", "method": {"name": "r²SCAN, with Bader's analysis of the density", "program": "our DFT code", "known_error": "In our tests on over 100 crystals, our DFT code's and VASP's mean charges of an element differed by 0.01 e in the median, and by about 0.3 e at most, in perchlorates, where our DFT code's match a calculation with all the electrons."}, "notes": ["Sites are numbered by element in the order of the structure's list, and are given only where an element's atoms differ by 0.05 e or more.", "A Bader charge is not an oxidation state: in a salt it's usually smaller, and in an alloy it also counts how the atoms share the space.", "Our own script averages the atoms' charges, and gives any maximum of the density on a bond between two like atoms of a non-metal or metalloid to those atoms.", "The remaining notes are on the crystal's structure and ground state.", "The gap in r²SCAN is typically 20 to 30% too narrow, by our tests."], "structure": {"cell": {"a": 3.866, "b": 11.598, "c": 5.53}, "sites": [["Al", "1a", 0, 0, 0], ["Al", "2g", 0, 0.3379, 0.0051], ["Al", "2h", 0.5, 0.1642, 0.4965], ["P", "1c", 0.5, 0, 0.7499], ["P", "2g", 0, 0.1679, 0.2482], ["Se", "1b", 0, 0.5, 0.2512], ["Se", "2h", 0.5, 0.3387, 0.7344]], "relaxed_in": "r²SCAN", "starting_structure": "a calculated one, made by putting other elements into a structure from the Materials Project or the Crystallography Open Database and relaxing it with the learned potential PET-OMat"}, "values": {"mean_charges_e": {"Al": 2.2, "P": -2.19, "Se": -1.47}, "charges_of_unlike_sites_e": {"Se1": -1.42, "Se2": -1.5}, "mean_basin_volumes_Å3": {"Al": 6.4, "P": 35.1, "Se": 36.9}}, "ground_state": {"method": "r²SCAN", "program": "our DFT code", "energy_above_hull_meV_per_atom": 5, "magnetic_order": "none"}, "run_times": {"this_property": ["Our DFT code, r²SCAN single point with Bader charges (11 atoms, 160 k-points): 23 s on 4 vCPUs (AMD EPYC)."]}}